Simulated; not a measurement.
{"formula": "MgCrO(PO4)", "space_group": "C2/c", "property": "refractive index and optical absorption", "method": {"name": "r²SCAN+U by independent particles, moved to HSE06's gap, without excitons, local fields, phonons or spin–orbit coupling", "program": "dft", "known_error": "We have no test on magnets, and in our tests on 54 other crystals with direct gaps over 1.2 eV, it missed the refractive index measured below the gap by 3% on average."}, "notes": ["In a magnet one shift for all transitions is crude, and those within an ion's own shell, which colour many such crystals, are missing.", "The onsets share the error of HSE06's gap. In our tests on 44 magnetic insulators of 3d metals, HSE06 missed the measured gap, mostly an edge of absorption, by 0.7 eV on average, and was usually too wide.", "The remaining notes are on the crystal's structure and ground state.", "In our tests on oxides, the gap in r²SCAN with a U missed measured ones by 0.5 eV on average, and was about as often too wide as too narrow.", "r²SCAN+U can choose the wrong magnetic order, or give one to a crystal that really has none."], "values": {"refractive_index_at_long_wavelengths": 1.75, "electronic_permittivity": 3.07, "refractive_index_at_589_nm": 1.78, "refractive_index_at_589_nm_by_polarisation": {"perpendicular to the bc plane": 1.71, "along b": 1.75, "along c": 1.86}, "birefringence_at_long_wavelengths": 0.137, "birefringence_at_589_nm": 0.15, "abbe_number": 44, "onset_of_direct_absorption_at_1_per_μm_eV": 4.14, "onset_above_band_gap_eV": 0.13, "onset_of_direct_absorption_at_10_per_μm_eV": 5.86, "direct_absorption_at_589_nm_per_μm": 0, "efficiency_of_an_ideal_solar_cell_0.5_μm_thick_by_direct_absorption_percent": 0.0}, "structure": {"cell": {"a": 7.168, "b": 8.06, "c": 6.961, "beta": 117.42}, "sites": [["Mg", "4e", 0, 0.3148, 0.25], ["Cr", "4a", 0, 0, 0], ["P", "4e", 0, 0.6454, 0.25], ["O", "4e", 0, 0.0828, 0.25], ["O", "8f", 0.0284, 0.248, 0.5817], ["O", "8f", 0.183, 0.4799, 0.8602]], "relaxed_in": "r²SCAN+U (U = 1 eV on Cr)", "starting_structure": "a calculated one from the Alexandria database"}, "ground_state": {"method": "r²SCAN+U", "program": "dft", "energy_above_hull_meV_per_atom": 104, "magnetic_order": "antiferromagnetic"}, "notes_on_the_results": {"notes": ["Every transition is moved up by 1.60 eV, which makes the least direct gap 4.09 eV, as in HSE06. The band gap in HSE06 is 4.01 eV, and without phonons nothing is absorbed between the two.", "The transition across r²SCAN+U's least direct gap is weak: its Kane energy 2|p|²/m is 0.04 eV, as a mean over polarisations. That is summed over the 2 transitions within about 0.03 eV of the lowest. No transition at that point up to 3.0 eV higher has a mean Kane energy of 1 eV.", "Some polarisation reaches 1 per μm at 4.09 eV, and each has done so by 5.23 eV. But they don't all reach it at once until 5.40 eV.", "Up to 11 eV, the mean ε₂, smoothed by 0.1 eV, has peaks of 1.8 at 6.0 eV, 2.8 at 7.7 eV, 2.6 at 8.4 eV and 2.3 at 9.2 eV."]}, "run_times": {"this_property": ["HSE06 single point with band energies (32 atoms, 3×3×3 k-mesh, bands at 8 k-points, spin-polarised): 39 s on 16 vCPUs (AMD EPYC).", "r²SCAN+U single point with independent-particle optics (32 atoms, 120 k-points, 60-point k-mesh for the optics, 221 bands, k·p interpolation between the k-points, spin-polarised): 89 s on 16 vCPUs (AMD EPYC).", "r²SCAN+U single point with independent-particle optics (32 atoms, 120 k-points, 1 k-point for the optics, 63 empty bands, spin-polarised): 41 s on 16 vCPUs (AMD EPYC).", "Together these used 45 vCPU-minutes."]}}